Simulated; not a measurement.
{"formula": "NaHgAsO4", "space_group": "Cmcm", "property": "effective masses", "method": {"name": "r²SCAN without spin–orbit coupling or phonons, as the bare bands' conductivity masses, averaged over each edge's carriers at 300 K", "program": "The DFT code and BoltzTraP2 26.3.1", "known_error": "In our tests against HSE06 with spin–orbit coupling, r²SCAN's mean masses were 8% off for the electrons of 12 semiconductors and 13% off for the holes of nine, which were mostly too light."}, "notes": ["A carrier's mass is the harmonic mean over directions.", "The distance to the next band is the least at one k-point, among the states within 0.1 eV of the edge.", "Spin–orbit coupling on its heavy atoms can change the masses markedly.", "Coordinates of k are in the reciprocal axes of the conventional cell.", "The remaining notes are on the crystal's structure and ground state.", "The gap in r²SCAN is typically 20 to 30% too narrow, by our tests."], "structure": {"cell": {"a": 6.056, "b": 9.616, "c": 6.63}, "sites": [["Na", "4a", 0, 0, 0], ["Hg", "4c", 0, 0.3021, 0.25], ["As", "4c", 0, 0.6347, 0.25], ["O", "8f", 0, 0.2487, 0.5545], ["O", "8g", 0.2265, 0.5346, 0.25]], "relaxed_in": "r²SCAN", "starting_structure": "a calculated one, made by putting other elements into a structure from the Materials Project or the Crystallography Open Database and relaxing it with the learned potential PET-OMat"}, "values": {"electron_mass_mₑ": 0.34, "electron_masses_by_direction_mₑ": {"along c": 0.19, "along b": 0.49, "along a": 0.67}, "electron_density_of_states_mass_mₑ": 0.39, "effective_density_of_conduction_states_at_300_K_per_cm3": 6.1e+18, "conduction_bottom_at": "Γ", "distance_to_the_next_conduction_band_eV": 1.77, "hole_mass_mₑ": 1.7, "hole_masses_by_direction_mₑ": {"along b": 1.2, "along c": 1.3, "along a": 5.0}, "hole_density_of_states_mass_mₑ": 3.7, "effective_density_of_valence_states_at_300_K_per_cm3": 1.8e+20, "valence_top_at": "zone-boundary point k = (0, 1, 0.5)", "distance_to_the_next_valence_band_eV": 0.0}, "ground_state": {"method": "r²SCAN", "program": "dft", "energy_above_hull_meV_per_atom": 0, "magnetic_order": "none"}, "notes_on_the_results": {"notes": ["Two bands meet at the valence top, to within 5 meV."]}, "run_times": {"this_property": ["r²SCAN single point with band energies, 2 runs (14 atoms, 48 k-points): 10 s (bands at 1 k-point) and 17 s (bands at 60 k-points) on 4 vCPUs (Intel Xeon).", "r²SCAN single point with band energies, 5 runs (14 atoms, 48 k-points): from 9 s (bands at 255 k-points) to 19 s (bands at 320 k-points) on 16 vCPUs (Intel Xeon), summing to 64 s.", "BoltzTraP2, band interpolation and Boltzmann transport (14 atoms, 6 bands, 760 irreducible k-points): 43 s on 4 vCPUs (AMD EPYC).", "Together these used 22 vCPU-minutes."]}}